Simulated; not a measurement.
{"formula": "K2Mg(CO3)2", "space_group": "R-3m", "property": "relaxed structure and ground state", "method": {"name": "r²SCAN", "program": "dft", "in_general": "The crystal is relaxed with density functional theory in a plane-wave PAW code, using r²SCAN, a meta-GGA functional, with spin. DFT starts from a learned potential's guess (PET-MAD or PET-OMat) where that lies near the starting structure, and from the starting structure too where the guess goes far. A few collinear magnetic orders are tried wherever a moment survives, and the relaxation keeps the starting symmetry unless such an order lowers it. All this is at 0 K, for perfectly ordered crystals, without zero-point energy, spin–orbit coupling, a Hubbard U or long-range dispersion forces."}, "structure": {"cell": {"a": 5.154, "c": 17.184}, "sites": [["K", "6c", 0, 0, 0.2103], ["Mg", "3a", 0, 0, 0], ["C", "6c", 0, 0, 0.404], ["O", "18h", 0.1443, 0.8557, 0.5947]], "relaxed_in": "r²SCAN", "starting_structure": "a calculated one from the Materials Project", "before_relaxation": {"space_group": "R-3m", "cell": {"a": 5.16, "c": 17.102}, "sites": [["K", "6c", 0, 0, 0.2105], ["Mg", "3a", 0, 0, 0], ["C", "6c", 0, 0, 0.4041], ["O", "18h", 0.1446, 0.8554, 0.5947]]}}, "values": {"volume_Å3_per_atom": 11.98, "density_g_per_cm3": 2.8, "formation_energy_eV_per_atom": -2.061, "cohesive_energy_eV_per_atom": 5.3, "band_gap_eV": 4.9, "least_direct_gap_eV": 4.9, "magnetic_order": "none"}, "notes_on_the_results": {"notes": ["Relaxed K₂Mg(CO₃)₂: space group R-3m, 11 atoms in the primitive cell, 11.98 Å³ per atom, 2.80 g/cm³", "Neighbours: K has 9 O (6 at 2.73 and 3 at 2.91 Å), 4 C (3 at 3.11 and 1 at 3.33 Å) and 3 K at 3.33 Å [3 more C at 3.82 Å]. Mg has 6 O at 2.09 Å [MgO₆ octahedron]. C has 3 O at 1.29 Å and 4 K (3 at 3.11 and 1 at 3.33 Å). O has 1 C at 1.29 Å, 1 Mg at 2.09 Å and 3 K (2 at 2.73 and 1 at 2.91 Å). The shortest K–Mg distance is 3.61 Å.", "Formation energy: −2.061 eV per atom, from bcc K (space group Im-3m), hcp Mg (space group P6_3/mmc), graphite (space group P6_3/mmc) and O₂ molecules.", "Magnetism: no moments survive from a start with parallel spins.", "Band gap (r²SCAN): 4.90 eV, direct, at Γ."]}, "run_times": {"this_calculation": ["r²SCAN single point, 2 runs (11 atoms): 8 s (108 k-points, spin-polarised) and 8 s (320 k-points) on 4 vCPUs (AMD EPYC).", "r²SCAN relaxation (11 atoms, 108 k-points, 6 steps): 8 s on 4 vCPUs (AMD EPYC).", "r²SCAN single point with band energies, 2 runs (11 atoms, 108 k-points): 5 s (bands at 3 k-points) and 9 s (bands at 65 k-points) on 4 vCPUs (AMD EPYC).", "Together these used 2.5 vCPU-minutes."]}}